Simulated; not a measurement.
{"formula": "PaNF", "space_group": "R-3m", "property": "magnetic ground state among collinear orders", "method": {"name": "r²SCAN", "program": "dft", "known_error": "On compounds of Ce, Yb and the actinides in our tests, it told rightly whether a magnet has a net moment or is an antiferromagnet in 29 of 41, and gave moments to 30 of 43 that have no magnetic order. Its competing phases and elements may have used any of our builds. Put on one zero, their energies agreed within 0.13 meV per atom in nine of ten, but about one magnetic run in fifty ended in another state."}, "notes": ["The moments are spins alone, and a site's is that within a sphere whose radius is about 0.4 of its atom's shortest bond.", "The values with spin–orbit coupling rest on a further run, with no atom moved and the spins started along c. All the others leave it out.", "Few compounds of Pa have been made, so a missing competing phase is likelier than usual.", "A partly filled 5f shell has several states in r²SCAN, and a calculation can end in one that is up to 0.1 eV per atom above the lowest, with another gap and another ranking of the magnetic orders.", "The moments on protactinium are the spins alone, without the orbital moment, which opposes the spin and is usually as large or larger. The real moments on protactinium, and their order, may be quite different, or they may vanish.", "r²SCAN puts the filled 5f levels of protactinium too high and the empty ones too low, so the real gap may be much wider than r²SCAN's, as it was by 1.5 to 2 eV in our tests of three dioxides.", "The ground state's two gaps alone don't show whether spin–orbit coupling has inverted the bands.", "With spin–orbit coupling a gap in r²SCAN is usually too narrow, unless the bands are inverted, so it needn't be nearer the real one than the gap without."], "caution": "Some of these results are doubtful; see the notes after them.", "structure": {"cell": {"a": 3.889, "c": 19.961}, "sites": [["Pa", "6c", 0, 0, 0.2361], ["N", "6c", 0, 0, 0.123], ["F", "6c", 0, 0, 0.3653]], "relaxed_in": "r²SCAN", "starting_structure": "a calculated one from the Open Quantum Materials Database"}, "values": {"magnetic_order": "antiferromagnetic", "kind_of_order_is_decided_in_this_method": true, "net_moment_μB_per_formula_unit": 0.0, "site_moments_μB": {"Pa": [0.45, -0.45]}, "with_spin_orbit": {"sizes_of_spin_moments_μB": {"Pa": 0.35}}, "without_it_on_the_same_k_points": {"sizes_of_spin_moments_μB": {"Pa": 0.45}}, "list_of_orders": [{"order": "the ground state's order (spins opposed in all of the Pa–Pa pairs at 3.54 Å and all at 4.48 Å)", "energy_meV_per_magnetic_atom": -18.8}, {"order": "spins opposed in all of the Pa–Pa pairs at 3.54 Å and none at 4.48 Å", "energy_meV_per_magnetic_atom": -17.8}, {"order": "no moments", "energy_meV_per_magnetic_atom": 0}]}, "ground_state": {"method": "r²SCAN", "program": "dft", "energy_above_hull_meV_per_atom": 4}, "notes_on_the_results": {"notes": ["By their coarse meshes of k-points, the list's energies can be several meV off.", "Spins are opposed in all of the Pa–Pa pairs at 3.57 Å and in none at 3.89 Å. The spins form alternating (001) layers, 2.8 to 3.9 Å apart.", "This is the lowest state found from 11 collinear starts. The list's distances and energies, per Pa, are from rougher runs with fewer k-points, on the structure relaxed from parallel spins. With the two compared states relaxed and with the full k-points, this state lies 23 meV per Pa below the state without moments."]}}